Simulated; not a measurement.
{"formula": "CsBi(SO4)2", "space_group": "R-3", "property": "refractive index and optical absorption", "method": {"name": "r²SCAN by independent particles, moved to HSE06's gap, without excitons, local fields, phonons or spin–orbit coupling", "program": "dft", "known_error": "In our tests on 54 crystals with direct gaps over 1.2 eV, it missed the refractive index measured below the gap by 3% on average, while Abbe numbers were about a quarter too high, and absorption near the edge was often only half the measured."}, "notes": ["The onsets share the error of HSE06's gap. In our tests on 56 compounds of Tl, Pb or Bi, HSE06 without spin–orbit coupling missed the measured gap by 0.5 eV on average, and was usually too wide.", "Coordinates of k are in the reciprocal axes of the conventional cell.", "The remaining notes are on the crystal's structure and ground state.", "With spin–orbit coupling a gap in r²SCAN is usually too narrow, so it needn't be nearer the real one than the gap without."], "caution": "Some of these results are doubtful; see the notes after them.", "values": {"refractive_index_at_long_wavelengths": 1.7, "electronic_permittivity": 2.89, "refractive_index_at_589_nm": 1.73, "refractive_index_at_589_nm_by_polarisation": {"across c": 1.72, "along c": 1.73}, "birefringence_at_long_wavelengths": 0.012, "birefringence_at_589_nm": 0.013, "abbe_number": 42, "onset_of_direct_absorption_at_1_per_μm_eV": 6.03, "onset_above_band_gap_eV": 0.05, "onset_of_direct_absorption_at_10_per_μm_eV": 6.1, "direct_absorption_at_589_nm_per_μm": 0, "efficiency_of_an_ideal_solar_cell_0.5_μm_thick_by_direct_absorption_percent": 0.0}, "structure": {"cell": {"a": 5.167, "c": 26.391}, "sites": [["Cs", "3a", 0, 0, 0], ["Bi", "3b", 0, 0, 0.5], ["S", "6c", 0, 0, 0.2393], ["O", "6c", 0, 0, 0.2942], ["O", "18f", 0, 0.2713, 0.2196]], "relaxed_in": "r²SCAN", "starting_structure": "a calculated one from the Alexandria database"}, "ground_state": {"method": "r²SCAN", "program": "dft", "energy_above_hull_meV_per_atom": 23, "magnetic_order": "none"}, "notes_on_the_results": {"notes": ["Every transition is moved up by 0.88 eV, which makes the least direct gap 6.01 eV, as in HSE06. The band gap in HSE06 is 5.98 eV, and without phonons nothing is absorbed between the two.", "The transition across r²SCAN's least direct gap, at the zone-boundary point k = (0, 0, 1.5), is allowed: its Kane energy 2|p|²/m is 1.29 eV, as a mean over polarisations (0.00 across c and 3.9 along c).", "The polarisations' onsets lie close together: their spread, from where one reaches 1 per μm to where all do, is 0.05 eV.", "Up to 13 eV, the mean ε₂, smoothed by 0.1 eV, has 6 peaks, of which the lowest in energy and the most prominent are 4.1 at 6.3 eV, 3.9 at 6.8 eV, 4.8 at 8.6 eV and 3.3 at 12.7 eV.", "Spin–orbit coupling, which is left out, narrows the least direct gap by 1.35 eV, and may move the onsets by as much.", "The remaining notes are on the crystal's structure and ground state.", "The crystal lies 23 meV per atom above another structure of this formula, one built by analogy with a form of TlBiS₂O₈, in space group C2/c.", "Without spin–orbit coupling, a wide gap in r²SCAN of an oxide of Bi is typically within about 10% of the measured edge of absorption."]}, "run_times": {"this_property": ["HSE06 single point with band energies (12 atoms, 32 k-points, bands at 2 k-points): 20 s on 16 vCPUs (Intel Xeon).", "r²SCAN single point with independent-particle optics (12 atoms, 98 k-points, 84 bands, k·p interpolation between the k-points): 26 s on 4 vCPUs (Intel Xeon).", "r²SCAN single point with independent-particle optics (12 atoms, 98 k-points, 1 k-point for the optics, 26 empty bands): 10 s on 4 vCPUs (AMD EPYC).", "Together these used 7.7 vCPU-minutes."]}}